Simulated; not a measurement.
{"material": "amorphous Si₆₃Al₃₇ oxide", "family": "silicate glasses and oxynitrides", "design": {"base": "Al", "second": "Si", "second_percent": 63, "third": null, "third_percent": 0, "fourth": null, "fourth_percent": 0, "nitrogen": 0}, "nominal_atomic_percent": {"Al": 13.14, "O": 64.48, "Si": 22.38}, "method": "One cell of this glass, which learned potentials quenched from the melt and DFT then relaxed. One cell's values scatter about the glass's. Springs kept the hot anions from pairing. So fast a quench leaves more disorder than a real glass has, and the composition may really crystallise or unmix. VASP then calculated the cells in r²SCAN+rVV10 at one k-point, without spin. A cell counts as relaxed if no force is over 0.15 eV/Å. A learned potential proposes how the ions follow a strain or a field, and directions in which it slides are pinned. That can leave one cell's modulus a fifth too high. The moduli are Voigt's averages, an upper bound. Neighbours are counted within 1.32 times the cation's usual distance to its three nearest anions, and their means are over the cations. The mean bond length averages each kind of bond's median. The formation energy is from the elements' crystals and molecules, whose runs had their own cutoff and k-meshes, with no correction. The electrons' responses are plain r²SCAN's. The spectrum is of independent electrons on a finer mesh, with the empty bands raised by HSE06's shift. Tauc's line is fitted where α is 30,000 to 200,000 per cm, and no gap is given where it ends well below the cells' lowest transitions. The index is at 633 nm, from ε∞ in a finite field, with that spectrum's dispersion.", "check_against_measurements": {"summary": "Against measurements on dense films and bulk glasses of oxides and oxynitrides, this method's mean error, and its root-mean-square error in a change, were: density 1% low and 5% (45 cases); Young's modulus 18% low and 21% (29 cases); index 1% high and 3% (34 cases); dielectric constant κ 3% low and 37% (76 cases); Tauc gap 13% low and 23% (31 cases, and 1 with no value). Over amorphous materials of all sorts, they were 1% high and 2% for 50 bond lengths, and 1% high and 13% for 53 coordination numbers. No formation energy or thermal conductivity was compared.", "properties": {"density": {"bar": "met", "least_change_taken_as_resolved": "12%"}, "Young's modulus": {"bar": "missed, with an error in a change of 21% (23% among films), against a bar of 11% and 64% for predicting no change", "least_change_taken_as_resolved": "26%"}, "refractive index": {"bar": "missed, with an error in a change of 4.1% among films, against a bar of 3.5% and 19% for predicting no change", "least_change_taken_as_resolved": "7%"}, "dielectric constant κ": {"bar": "missed, with an error in a change of 37% (45% among films), against a bar of 15% and 90% for predicting no change", "least_change_taken_as_resolved": "57%"}, "Tauc gap": {"bar": "missed, with an error in a change of 23%, against a bar of 9% and 39% for predicting no change", "least_change_taken_as_resolved": "26%"}, "mean bond length": {"bar": "missed, with an error in a change of 2.7% among films, against a bar of 2% and 22% for predicting no change", "least_change_taken_as_resolved": "4%"}, "mean coordination number": {"bar": "missed, with an error in a change of 13% (15% among films), against a bar of 10% and 69% for predicting no change", "least_change_taken_as_resolved": "17%"}}}, "atoms_in_the_cell": {"Al": 14, "O": 65, "Si": 22}, "density_g_per_cm3": 2.513, "youngs_modulus_gpa": 81.681, "mean_coordination": 4.056, "mean_bond_length_angstrom": 1.688, "formation_energy_ev_per_atom": -2.992, "static_dielectric_constant": 5.079, "refractive_index": 1.541, "tauc_gap_ev": 6.019, "bulk_modulus_gpa": 51.949, "shear_modulus_gpa": 32.991, "electronic_dielectric_constant": 2.344, "hse06_gap_between_levels_at_gamma_ev": 5.399, "failures": [], "structure_from_the_learned_potential": {"cubic_cell_side_angstrom": 11.072, "positions_angstrom": {"Al": [[0.373, 2.785, 9.605], [2.544, 5.905, 4.971], [2.611, 1.005, 10.656], [3.603, 6.541, 10.594], [6.35, 9.865, 2.333], [4.959, 2.072, 9.9], [7.411, 6.957, 2.942], [6.879, 2.01, 2.86], [8.56, 9.122, 8.833], [10.581, 0.114, 10.001], [4.346, 6.118, 2.354], [8.685, 9.686, 4.19], [1.786, 9.257, 6.318], [3.833, 9.172, 1.218]], "O": [[7.342, 0.341, 2.023], [4.788, 9.131, 3.014], [3.707, 2.645, 4.677], [1.621, 5.898, 6.392], [9.965, 8.37, 9.433], [2.441, 5.34, 10.675], [3.806, 2.167, 0.283], [7.053, 4.593, 10.731], [5.161, 9.632, 9.203], [3.971, 3.049, 7.117], [10.533, 1.333, 6.551], [5.946, 3.9, 5.326], [3.107, 8.015, 9.575], [2.139, 1.16, 6.846], [8.011, 1.389, 7.09], [7.596, 1.752, 4.397], [0.192, 6.401, 3.916], [2.983, 8.773, 5.15], [4.202, 4.474, 1.827], [5.063, 6.136, 9.889], [9.445, 10.673, 8.459], [0.77, 8.173, 7.134], [7.598, 10.454, 5.367], [2.48, 9.263, 2.357], [2.967, 9.574, 7.888], [9.405, 2.015, 1.781], [3.144, 6.902, 3.484], [4.14, 5.583, 5.445], [9.566, 10.705, 3.084], [5.819, 6.108, 3.448], [10.076, 6.328, 6.199], [2.966, 10.26, 10.812], [6.046, 0.804, 10.214], [9.283, 4.737, 1.148], [0.93, 1.321, 10.528], [7.472, 8.761, 3.097], [7.553, 9.634, 10.159], [2.547, 2.488, 2.426], [5.025, 7.594, 7.484], [5.661, 1.341, 6.02], [8.894, 6.174, 10.112], [7.608, 8.158, 7.735], [1.771, 4.396, 4.113], [8.652, 6.25, 3.879], [0.248, 6.737, 11.03], [0.897, 10.472, 5.53], [6.64, 6.515, 5.808], [5.368, 3.546, 9.23], [5.478, 9.82, 0.736], [6.778, 5.595, 8.177], [1.595, 3.145, 8.436], [4.041, 7.347, 1.043], [10.044, 1.82, 9.057], [10.302, 3.907, 3.322], [7.428, 6.655, 1.254], [1.107, 5.122, 1.796], [9.755, 8.486, 4.768], [11.069, 6.095, 8.553], [0.816, 10.079, 9.412], [5.205, 2.029, 2.438], [9.67, 10.952, 0.382], [1.098, 1.899, 4.573], [0.141, 4.073, 10.65], [7.547, 3.575, 2.553], [3.467, 1.385, 9.08]], "Si": [[10.3, 6.871, 9.765], [9.857, 6.906, 4.704], [0.356, 6.618, 7.069], [9.111, 3.554, 2.235], [4.273, 8.613, 8.398], [6.613, 6.985, 7.363], [9.449, 1.058, 7.713], [4.878, 2.75, 5.804], [0.957, 5.285, 0.191], [8.157, 5.565, 0.328], [5.663, 5.488, 5.032], [0.86, 0.936, 5.856], [2.28, 2.786, 3.987], [6.067, 4.953, 9.496], [0.421, 4.97, 3.213], [2.762, 2.267, 7.834], [6.149, 10.293, 10.326], [3.281, 8.604, 3.599], [9.102, 0.412, 1.782], [4.015, 2.873, 1.797], [2.244, 9.501, 9.48], [7.242, 0.924, 5.7]]}}, "structure_relaxed_by_dft": {"cubic_cell_side_angstrom": 11.039, "positions_angstrom": {"Al": [[0.362, 2.796, 9.584], [2.545, 5.878, 4.966], [2.592, 0.999, 10.628], [3.599, 6.519, 10.548], [6.324, 9.836, 2.332], [4.944, 2.052, 9.857], [7.385, 6.943, 2.943], [6.862, 2.002, 2.85], [8.544, 9.097, 8.814], [10.548, 0.136, 9.966], [4.329, 6.101, 2.343], [8.666, 9.661, 4.191], [1.787, 9.237, 6.307], [3.803, 9.15, 1.202]], "O": [[7.318, 0.336, 2.014], [4.784, 9.113, 3.023], [3.687, 2.624, 4.647], [1.615, 5.831, 6.383], [9.972, 8.363, 9.388], [2.438, 5.314, 10.618], [3.804, 2.147, 0.275], [7.042, 4.57, 10.693], [5.15, 9.589, 9.177], [3.953, 3.03, 7.088], [10.467, 1.325, 6.515], [5.936, 3.87, 5.296], [3.09, 7.987, 9.53], [2.103, 1.15, 6.822], [7.95, 1.419, 7.084], [7.582, 1.738, 4.382], [0.213, 6.392, 3.92], [2.993, 8.762, 5.154], [4.184, 4.459, 1.817], [5.069, 6.132, 9.854], [9.391, 10.657, 8.44], [0.81, 8.123, 7.133], [7.593, 10.418, 5.381], [2.47, 9.243, 2.359], [2.972, 9.559, 7.849], [9.365, 2.021, 1.782], [3.135, 6.881, 3.483], [4.139, 5.56, 5.441], [9.546, 10.68, 3.087], [5.801, 6.091, 3.434], [10.045, 6.303, 6.195], [2.949, 10.222, 10.781], [6.046, 0.794, 10.164], [9.247, 4.755, 1.17], [0.916, 1.336, 10.509], [7.452, 8.742, 3.102], [7.535, 9.564, 10.153], [2.527, 2.468, 2.399], [5.024, 7.563, 7.442], [5.62, 1.305, 5.976], [8.864, 6.193, 10.1], [7.61, 8.13, 7.707], [1.778, 4.379, 4.098], [8.643, 6.231, 3.855], [0.262, 6.739, 11.009], [0.862, 10.419, 5.508], [6.646, 6.491, 5.773], [5.345, 3.531, 9.193], [5.453, 9.796, 0.739], [6.775, 5.561, 8.134], [1.586, 3.143, 8.419], [4.02, 7.328, 1.032], [10.007, 1.836, 9.026], [10.282, 3.9, 3.323], [7.371, 6.653, 1.253], [1.124, 5.12, 1.794], [9.736, 8.464, 4.77], [11.036, 6.054, 8.546], [0.82, 10.092, 9.342], [5.188, 2.009, 2.436], [9.638, 10.927, 0.375], [1.076, 1.88, 4.543], [0.115, 4.075, 10.638], [7.51, 3.581, 2.56], [3.447, 1.362, 9.05]], "Si": [[10.28, 6.863, 9.744], [9.838, 6.886, 4.698], [0.367, 6.574, 7.063], [9.078, 3.56, 2.245], [4.268, 8.581, 8.355], [6.613, 6.959, 7.33], [9.394, 1.076, 7.693], [4.856, 2.727, 5.774], [0.961, 5.278, 0.192], [8.118, 5.566, 0.336], [5.658, 5.463, 5.011], [0.828, 0.92, 5.828], [2.26, 2.767, 3.961], [6.057, 4.933, 9.455], [0.434, 4.963, 3.208], [2.742, 2.253, 7.808], [6.137, 10.249, 10.299], [3.279, 8.587, 3.601], [9.078, 0.413, 1.779], [4.004, 2.857, 1.783], [2.236, 9.48, 9.43], [7.213, 0.92, 5.689]]}}, "run_times": ["melt and quench on the learned potential PET-MAD-S 1.6 (with VASP's single points, to correct its pressure), 5 runs (96 to 104 atoms): 5,794 to 7,646 s each on 4 vCPUs (AMD EPYC).", "r²SCAN+rVV10 relaxation in VASP, 6 runs (96 to 104 atoms): 206 to 444 s each on 16 vCPUs (AMD EPYC, Intel Xeon).", "r²SCAN response to a field in VASP, 4 runs (96 to 104 atoms): 847 to 1,836 s each on 16 vCPUs (AMD EPYC, Intel Xeon).", "r²SCAN+rVV10 force constants in VASP, 4 runs (96 to 104 atoms): 423 to 668 s each on 16 vCPUs (AMD EPYC, Intel Xeon).", "r²SCAN+rVV10 elastic constants in VASP, 6 runs (96 to 104 atoms): 647 to 1,533 s each on 16 vCPUs (AMD EPYC, Intel Xeon).", "HSE06 levels in VASP, 4 runs (96 to 104 atoms): 106 to 157 s each on 16 vCPUs (AMD EPYC, Intel Xeon).", "r²SCAN optical spectrum in VASP, 4 runs (96 to 104 atoms): 312 to 807 s each on 16 vCPUs (AMD EPYC, Intel Xeon).", "r²SCAN response to a field in VASP (again, by damped steps, as the Born charges had missed their sum rule), 2 runs (96 to 101 atoms): 926 to 1,454 s each on 16 vCPUs (AMD EPYC, Intel Xeon).", "melt and quench on the learned potential PET-MAD-S 1.6 (101 atoms): 3,654 s on 4 vCPUs (Intel Xeon)."]}